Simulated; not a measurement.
{"formula": "Pt2SnS6", "space_group": "C2/m", "property": "quasiparticle band gap", "method": {"name": "G₀W₀ from r²SCAN, without phonons or spin–orbit coupling, but for the values that name the coupling", "program": "dft", "known_error": "In our tests on nine compounds of Fe, Co, Ni, Ru or Pt without moments, whose gaps are under 3 eV, G₀W₀ from r²SCAN missed the measured gap by 0.25 eV on average, and was usually too wide."}, "notes": ["For the gap with spin–orbit coupling, each band edge is moved as the coupling moves it in r²SCAN.", "The DFT code gives the quasiparticle levels, and our own scripts extrapolate them in plane waves and k-points and interpolate them onto a denser mesh of k-points.", "Coordinates of k are in the reciprocal axes of the conventional cell."], "structure": {"cell": {"a": 11.417, "b": 3.579, "c": 9.937, "beta": 113.78}, "sites": [["Pt", "4i", 0.3312, 0, 0.6641], ["Sn", "2a", 0, 0, 0], ["S", "4i", 0.0165, 0, 0.2647], ["S", "4i", 0.3206, 0, 0.42], ["S", "4i", 0.3257, 0, 0.9016]], "relaxed_in": "r²SCAN+rVV10", "starting_structure": "a calculated one from the Alexandria database"}, "values": {"band_gap_eV": 2.01, "gap_type": "indirect", "valence_top_at": "near k = (0.03, 0.1, 0)", "conduction_bottom_at": "near k = (0, 0.29, 0)", "least_direct_gap_eV": 2.3, "least_direct_gap_at": "near k = (0, 0.19, 0)", "numerical_error_eV": 0.07, "quasiparticle_weight_at_valence_top": 0.74, "quasiparticle_weight_at_conduction_bottom": 0.77, "gap_between_the_same_states_in_r²SCAN_eV": 1.43, "gap_between_the_same_states_with_bare_exchange_eV": 6.7, "band_gap_with_spin_orbit_eV": 2.03, "least_direct_gap_with_spin_orbit_eV": 2.3}, "ground_state": {"method": "r²SCAN+rVV10", "program": "dft", "energy_above_hull_meV_per_atom": 0, "band_gap_eV": 1.4, "band_gap_with_spin_orbit_eV": 1.42, "magnetic_order": "none"}, "notes_on_the_results": {"notes": ["G₀W₀ starts from r²SCAN without rVV10, whose gap on this structure is 1.43 eV.", "On 96 k-points, with the screening and the empty bands cut off at 100 eV, G₀W₀'s gap is an unconverged 2.07 eV. Extrapolating the mesh, from 36 and 96 points, changes that by 0.00 eV. Extrapolating the basis, by runs with harder PAW files and cutoffs of up to 260 eV on a coarser mesh, and by a remainder that is fitted to higher cutoffs in small cells, changes it by −0.05 eV. An edge lies between the mesh's points, where the correction is interpolated. The numerical error is about ±0.07 eV, mostly from the basis.", "Spin–orbit coupling changes r²SCAN's gap by under 0.02 eV."]}, "run_times": {"this_property": ["G₀W₀@r²SCAN quasiparticle energies with their ground state, 2 runs (9 atoms, 465 bands, 100 eV screening cutoff): 15 s (36 k-points) and 47 s (96 k-points) on 16 vCPUs (AMD EPYC).", "G₀W₀@r²SCAN quasiparticle energies with their ground state, 4 runs (9 atoms, 3 k-points): from 8 s (465 bands, 100 eV screening cutoff) to 39 s (1,816 bands, 260 eV screening cutoff) on 4 vCPUs (AMD EPYC), summing to 74 s.", "r²SCAN+rVV10 single point with band energies, 2 runs (9 atoms, 54 k-points): 8 s (bands at 5 k-points) and 9 s (bands at 32 k-points) on 4 vCPUs (AMD EPYC).", "r²SCAN single point, 2 runs (9 atoms): 9 s (54 k-points) and 17 s (240 k-points) on 4 vCPUs (AMD EPYC).", "r²SCAN single point with band energies, 4 runs (9 atoms, 54 k-points): from 10 s (bands at 15 k-points) to 17 s (bands at 103 k-points) on 4 vCPUs (AMD EPYC), summing to 50 s.", "r²SCAN+SOC single point with band energies (9 atoms, 54 k-points, with a search for the band edges over many further k-points): 8 s on 16 vCPUs (AMD EPYC).", "r²SCAN single point with band energies (9 atoms, 54 k-points, bands at 5 k-points): 6 s on 4 vCPUs (AMD EPYC).", "Together these used 30 vCPU-minutes."]}}